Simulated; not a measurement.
{"formula": "Sc2CoAuGa4", "space_group": "Amm2", "property": "relaxed structure and formation energy", "method": {"name": "r²SCAN", "program": "our DFT code", "known_error": "On alloys and other crystals with few anions or none in our tests, it missed measured formation enthalpies by 0.05 eV per atom and volumes by 1.5% on average. Its competing phases and elements may have used any of our builds. Put on one zero, their energies agreed within 0.13 meV per atom in nine of ten, but about one magnetic run in fifty ended in another state."}, "notes": ["A learned potential took the relaxation's first steps, and DFT finished it. No distortion of lower symmetry was looked for, except any that an order of spins or orbitals brings, so the crystal may be unstable against one.", "The values with spin–orbit coupling rest on a further run, with no atom moved. All the others leave it out. In our tests on six compounds, our DFT code and VASP differed by 0.01 eV per atom on average in the coupling's effect on the formation energy.", "The hull is built from a list of measured and predicted phases of these elements, in the same method. Most of those were relaxed by a learned potential and then loosely by DFT, which in a few left the potential's cell as it was.", "In our tests the cohesive energies of 22 transition metals missed by 0.4 eV per atom on average, and a compound carries its elements' errors in proportion.", "The states at the Fermi level are averaged over about 0.1 eV.", "A label such as Sc1 counts that element's sites, in the structure's order.", "The formation energy is relative to hcp Sc (ferromagnetic in r²SCAN, unlike the real metal; the moments lower that metal by about 40 meV per Sc atom), ferromagnetic fcc Co (lower in r²SCAN than its usual form), fcc Au and α-Ga.", "Our list of phases has no other structure of this formula, so none was compared.", "r²SCAN puts the magnetic metals Cr, Fe and Co too low in energy beside many of their compounds, so one that has been made can seem unstable, most of all where that element is among its competing phases. In our tests, the formation energies of CoSb, Co₂P, Zr₂Co, HfCo₂, FeGe, FeSi and Cr₃Si lay about 0.1 to 0.2 eV per atom above measured ones, but those of Pt's alloys with Cr or Fe (CrPt₃, FePt, FePt₃ and Fe₃Pt) lay about as far below."], "values": {"formation_energy_eV_per_atom": -0.558, "energy_above_hull_meV_per_atom": 50, "cohesive_energy_eV_per_atom": 4.0, "band_gap_eV": 0.0, "states_at_fermi_level_per_eV_per_atom": 0.39, "unenhanced_sommerfeld_coefficient_mJ_per_K2_per_mol_of_atoms": 0.92, "density_g_per_cm3": 7.88, "volume_Å3_per_atom": 16.45, "magnetic_order": "none", "formation_energy_with_spin_orbit_eV_per_atom": -0.571, "band_gap_with_spin_orbit_eV": 0.0, "states_at_fermi_level_with_spin_orbit_per_eV_per_atom": 0.39, "dimensions_of_bonding": 3, "is_polar": true, "nearest_neighbours_Å": {"Co–Ga": 2.43, "Ga–Ga": 2.48, "Au–Ga": 2.59, "Sc–Co": 2.68, "Sc–Au": 2.79}, "neighbours": {"Sc1": "3 Co (1 at 2.68 and 2 at 3.00 Å), 10 Ga (4 at 2.84 and 6 at 3.12 Å), 2 Au at 3.52 Å and 2 Sc at 3.61 Å", "Sc2": "3 Au (1 at 2.79 and 2 at 2.92 Å), 10 Ga (4 at 2.94, 2 at 3.08 and 4 at 3.28 Å), 2 Co at 3.48 Å and 2 Sc at 3.61 Å", "Co": "6 Ga (2 at 2.43 and 4 at 2.51 Å) and 3 Sc (1 at 2.68 and 2 at 3.00 Å)", "Au": "6 Ga (2 at 2.59 and 4 at 2.60 Å) and 3 Sc (1 at 2.79 and 2 at 2.92 Å)", "Ga1": "2 Ga at 2.48 and 2.64 Å, 2 Co at 2.51 Å, 1 Au at 2.59 Å and 5 Sc (2 at 2.94 and 3 at 3.12 Å)", "Ga2": "1 Co at 2.43 Å, 2 Au at 2.60 Å, 4 Ga (1 at 2.64, 1 at 2.85 and 2 at 3.13 Å) and 5 Sc (2 at 2.84, 1 at 3.08 and 2 at 3.28 Å)"}, "shortest_distances_of_other_pairs_Å": {"Co–Au": 3.98}, "lowest_mixture_of_other_formulas": [{"formula": "ScAuGa", "space_group": "Imm2", "share_of_atoms": 0.375, "formation_energy_eV_per_atom": -0.805, "structure_is_by_analogy": true}, {"formula": "Sc2Co3Ga9", "space_group": "Cmcm", "share_of_atoms": 0.371, "formation_energy_eV_per_atom": -0.427, "structure_is_by_analogy": true}, {"formula": "Sc3CoGa5", "space_group": "P-62m", "share_of_atoms": 0.204, "formation_energy_eV_per_atom": -0.651, "structure_is_by_analogy": true}, {"formula": "ScCo6Ga6", "space_group": "Immm", "share_of_atoms": 0.049, "formation_energy_eV_per_atom": -0.296, "structure_is_by_analogy": true}], "energy_above_that_mixture_meV_per_atom": 50}, "structure": {"cell": {"a": 6.562, "b": 4.14, "c": 9.689}, "sites": [["Sc", "2a", 0, 0, 0], ["Sc", "2b", 0.5, 0, 0.1565], ["Co", "2a", 0, 0, 0.2765], ["Au", "2b", 0.5, 0, 0.869], ["Ga", "4c", 0.1889, 0, 0.7042], ["Ga", "4c", 0.2826, 0, 0.4387]], "relaxed_in": "r²SCAN", "before_relaxation": {"source": "a calculated one from the Open Quantum Materials Database", "space_group": "Amm2", "cell": {"a": 6.642, "b": 4.16, "c": 9.783}, "sites": [["Sc", "2a", 0, 0, 0], ["Sc", "2b", 0.5, 0, 0.1548], ["Co", "2a", 0, 0, 0.278], ["Au", "2b", 0.5, 0, 0.8676], ["Ga", "4c", 0.1892, 0, 0.7042], ["Ga", "4c", 0.2823, 0, 0.4401]]}}, "notes_on_the_results": {"notes": ["No lower state came from starting with parallel or opposed spins. The first, coarse run had moments, which died in the relaxation."]}, "run_times": {"relaxation_and_ground_state": ["The learned potential PET-OMat, first guess at the structure, which DFT may not use (8 atoms): 8 s on 4 vCPUs (AMD EPYC).", "Our DFT code, r²SCAN single point, 9 runs (8 atoms): from 12 s (240 k-points, light settings) to 30 s (750 k-points) on 4 vCPUs (AMD EPYC), summing to 2.9 min.", "Our DFT code, r²SCAN single point, 4 runs (16 atoms, spin-polarised, light settings): from 24 s (120 k-points) to 44 s (144 k-points) on 16 vCPUs (AMD EPYC), summing to 2.2 min.", "Our DFT code, r²SCAN relaxation, 3 runs (8 atoms): from 19 s (750 k-points, 4 steps) to 23 s (288 k-points, spin-polarised, 5 steps) on 16 vCPUs (AMD EPYC), summing to 63 s.", "Our DFT code, r²SCAN single point with band energies (8 atoms, 320 k-points, bands at 286 k-points): 15 s on 16 vCPUs (AMD EPYC).", "Our DFT code, r²SCAN single point with density of states (8 atoms, 162 k-points, 1,296-point k-mesh for the density of states): 28 s on 4 vCPUs (AMD EPYC).", "Our DFT code, r²SCAN+SOC single point with density of states (8 atoms, 162 k-points, 1,296-point k-mesh for the density of states): 36 s on 16 vCPUs (AMD EPYC).", "Together these used 80 vCPU-minutes."]}}